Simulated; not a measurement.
{"material": "Hf₃Rh₅ on GaN(10-10)", "family": "contacts to nitride semiconductors", "design": {"semiconductor": "GaN", "face": "(10-10)", "contact": "Hf3Rh5"}, "name": "Hf₃Rh₅ on GaN(10-10)", "semiconductor": "GaN", "semiconductor_face": "(10-10)", "contact": "Hf3Rh5", "contact_structure": "relaxed from COD 1523697", "contact_space_group": "Pbam", "spin": "none, so any magnetic order is left out", "terminating_element": null, "segregated_element": null, "method": "Periodic cells of alternating semiconductor and contact, each with two interfaces and its own orientation of the contact, which takes the strain. The learned potential PET-MAD chose each cell's endings and arrangement. Our DFT code then relaxed all but the semiconductor's middle in r²SCAN (PAW, 480 eV). A barrier joins r²SCAN's Fermi level to the bulk's HSE06 band edges through the electrostatic potential in that middle, with spin–orbit coupling in the valence edge. It and the interface energy are means of the cell's two interfaces. The interface energy is against the bulk semiconductor and the strained contact, whose strain energy is the learned potential's, at the chemical potentials given, which are in the middle of any range that is left free, and against the pure element for any added atoms. That with no reservoir has each cell at the potentials that favour it least, of those that the two crystals allow. A relaxation has settled once its forces are under 0.12 eV/Å and the next step promises under 0.03 eV, or once they are under 0.35 eV/Å and two steps have gained under 0.03 eV.", "check_against_measurements": {"summary": "This method failed its comparison with measurements on such contacts. Against published electron barriers of 13 contacts on GaN and AlN, it was 1.16 eV off (root mean square), though studies of n-type and p-type layers differ by more than that among themselves. Within one study, the difference between two contacts was 1.00 eV off, which is worse than the 0.42 eV of predicting none. AlGaN₂, BN, most compounds and interface energies are unchecked. That comparison came before the search was made to favour stoichiometric faces, and a rerun of most of its cases was still worse than predicting none. The calculated gaps of GaN and AlN are 3.15 and 5.61 eV, against a measured 3.43 (Liu et al., MRS Proceedings) and 6.02 (Physical Review B 82, 075208, 2010). So these values are this method's, and aren't known to be a real contact's.", "properties": {}}, "notes": ["with one cell, the barrier is that of the arrangement found, and another search could give a different one", "every interface is clean and at 0 K; the search lets the outer 3 to 4 Å of each crystal mix, which for a reactive metal can take up most or all of the contact, as that may be only 11 Å thick", "the search is short and can miss the lowest arrangement, and the barriers have no image lowering or band bending", "the k-mesh is shifted to leave out the zone's centre, so states at a band's very edge aren't sampled; a negative barrier means that the Fermi level lies in the band, and its size is rough", "VASP supplied the band edges' small steps from the k-mesh to the true extrema, and the spin–orbit shift", "in choosing the cells, any more or less N than a stoichiometric face has was priced at whichever end of the semiconductor's range of chemical potentials favours it least"], "electron_barrier_eV": 0.75, "hole_barrier_eV": 2.4, "hse06_band_gap_eV": 3.15, "interface_energy_J_per_m2": 0.49, "interface_energy_with_no_reservoir_J_per_m2": 1.29, "values_are": "means over the cells", "cells_without_a_result": 0, "barrier_standard_error_eV": 0.27, "barrier_standard_error_is": "from the 0.27 eV by which such a contact's cells usually scatter", "chemical_potentials_against_the_elements_eV": {"Ga": -0.65, "N": -0.65, "Hf": -1.26, "Rh": -0.76}, "cells": [{"contact_face": "(010)", "contact_strains_percent": [-0.4, -6.9], "area_angstrom2": 66.2, "formula": "Ga64Hf37N64Rh53", "electron_barrier_eV": 0.75, "hole_barrier_eV": 2.4, "interface_energy_J_per_m2": 0.49, "k_mesh": [6, 2, 1], "largest_force_eV_per_angstrom": 0.08, "relaxation_settled": true, "thickest_mixed_layer_angstrom": 0.0, "contact_atoms": 90, "contact_atoms_over_3.6_angstrom_from_the_semiconductors": 70, "structure_from_the_learned_potential": {"lattice_angstrom": [[0.0, 5.194, 0.0], [-12.754, 0.0, 0.0], [1.072, -0.102, 44.313]], "species": ["Rh", "Rh", "Rh", "Hf", "Rh", "Rh", "Hf", "Rh", "Rh", "Rh", "Hf", "Hf", "Hf", "Hf", "Ga", "Ga", "Ga", "N", "N", "N", "Ga", "N", "N", "N", "N", "Ga", "Ga", "Ga", "N", "Ga", "Ga", "N", "Ga", "Ga", "N", "N", "Ga", "N", "N", "Ga", "N", "N", "Ga", "N", "Ga", "Ga", "N", "N", "N", "N", "Ga", "Ga", "Ga", "Ga", "Ga", "N", "Ga", "N", "Ga", "N", "Ga", "N", "Ga", "N", "Ga", "N", "Ga", "N", "Ga", "N", "Ga", "N", "Ga", "N", "Ga", "N", "Ga", "N", "Ga", "N", "Ga", "N", "Ga", "N", "Ga", "N", "Ga", "N", "Ga", "N", "Ga", "N", "Ga", "N", "Ga", "N", "Ga", "N", "Ga", "N", "Ga", "N", "Ga", "N", "Ga", "N", "Ga", "N", "Ga", "N", "Ga", "N", "Ga", "N", "Ga", "N", "Ga", "N", "Ga", "N", "Ga", "Ga", "N", "N", "N", "Ga", "Ga", "Ga", "N", "N", "Ga", "Ga", "N", "N", "N", "N", "Ga", "Ga", "N", "N", "Ga", "Ga", "Hf", "Hf", "Hf", "Hf", "Rh", "Rh", "Rh", "Hf", "Rh", "Hf", "Hf", "Rh", "Rh", "Rh", "Rh", "Rh", "Hf", "Hf", "Hf", "Rh", "Rh", "Rh", "Rh", "Rh", "Rh", "Hf", "Hf", "Hf", "Rh", "Rh", "Rh", "Hf", "Hf", "Hf", "Rh", "Rh", "Rh", "Rh", "Rh", "Rh", "Hf", "Hf", "Hf", "Rh", "Rh", "Rh", "Rh", "Rh", "Rh", "Hf", "Hf", "Hf", "Rh", "Rh", "Rh", "Hf", "Hf", "Hf", "Rh", "Rh", "Rh", "Rh", "Rh", "Rh", "Hf", "Hf", "Hf", "Rh", "Rh", "Rh", "Rh", "Rh", "Rh", "Hf", "Hf", "Hf"], "cartesian_positions_angstrom": [[-5.745, 1.492, -16.139], [-1.301, 1.565, -15.99], [-11.191, 1.564, -15.66], [-8.366, 1.978, -15.586], [-3.7, 5.056, -15.166], [-7.99, 4.684, -15.237], [-3.542, 2.438, -14.723], [-0.024, 3.09, -14.01], [-6.061, 3.19, -13.9], [-9.883, 3.196, -13.833], [-0.014, 0.383, -13.354], [-6.305, 0.543, -13.236], [-9.583, 0.483, -13.067], [-3.211, 4.903, -12.729], [-7.937, 2.847, -12.158], [-1.661, 2.589, -12.089], [-11.335, 2.688, -11.959], [-1.553, 0.61, -11.936], [-11.276, 0.642, -11.903], [-7.906, 0.749, -11.918], [-4.678, 2.596, -11.907], [-4.771, 0.63, -11.797], [-7.962, 3.268, -10.21], [-1.592, 3.2, -10.167], [-11.192, 3.236, -10.119], [-11.182, 5.188, -10.091], [-7.96, 5.22, -10.115], [-1.561, 5.158, -10.07], [-4.766, 3.22, -10.068], [-4.798, 5.17, -9.981], [-9.555, 2.601, -9.256], [-9.569, 0.643, -9.218], [-6.406, 2.596, -9.212], [-0.013, 2.576, -9.186], [-0.003, 0.626, -9.166], [-3.161, 0.613, -9.164], [-3.16, 2.567, -9.172], [-6.396, 0.643, -9.156], [-9.562, 3.232, -7.404], [-9.565, 5.193, -7.363], [-6.386, 3.232, -7.372], [-0.006, 3.226, -7.36], [-12.751, 5.182, -7.323], [-3.18, 3.222, -7.35], [-3.177, 5.178, -7.315], [-6.391, 5.189, -7.318], [-11.153, 0.636, -6.442], [-4.784, 0.632, -6.434], [-7.985, 0.64, -6.433], [-1.588, 0.633, -6.42], [-11.149, 2.593, -6.449], [-7.981, 2.596, -6.443], [-4.789, 2.589, -6.439], [-1.59, 2.586, -6.419], [-4.783, -0.002, -4.587], [-4.784, 3.236, -4.607], [-1.593, -0.003, -4.58], [-1.594, 3.238, -4.596], [-11.157, -0.0, -4.593], [-11.158, 3.236, -4.613], [-7.974, 0.0, -4.589], [-7.973, 3.238, -4.609], [-6.377, 2.599, -3.682], [-6.377, 0.642, -3.682], [-3.188, 2.599, -3.682], [-3.188, 0.642, -3.682], [0.0, 2.599, -3.682], [0.0, 0.642, -3.682], [-9.565, 2.599, -3.682], [-9.565, 0.642, -3.682], [-3.188, 0.002, -1.841], [-3.188, 3.239, -1.841], [0.0, 0.002, -1.841], [0.0, 3.239, -1.841], [-9.565, 0.002, -1.841], [-9.565, 3.239, -1.841], [-6.377, 0.002, -1.841], [-6.377, 3.239, -1.841], [-4.783, 2.599, -0.92], [-4.783, 0.642, -0.92], [-1.594, 2.599, -0.92], [-1.594, 0.642, -0.92], [-11.16, 2.599, -0.92], [-11.16, 0.642, -0.92], [-7.971, 2.599, -0.92], [-7.971, 0.642, -0.92], [-1.594, 0.002, 0.92], [-1.594, 3.239, 0.92], [-11.16, 0.002, 0.92], [-11.16, 3.239, 0.92], [-7.971, 0.002, 0.92], [-7.971, 3.239, 0.92], [-4.783, 0.002, 0.92], [-4.783, 3.239, 0.92], [-3.188, 2.599, 1.841], [-3.188, 0.642, 1.841], [0.0, 2.599, 1.841], [0.0, 0.642, 1.841], [-9.565, 2.599, 1.841], [-9.565, 0.642, 1.841], [-6.377, 2.599, 1.841], [-6.377, 0.642, 1.841], [0.0, 0.002, 3.682], [0.0, 3.239, 3.682], [-9.565, 0.002, 3.682], [-9.565, 3.239, 3.682], [-6.377, 0.002, 3.682], [-6.377, 3.239, 3.682], [-3.188, 0.002, 3.682], [-3.188, 3.239, 3.682], [-1.605, 2.596, 4.577], [-1.603, 0.64, 4.619], [-11.159, 2.584, 4.535], [-11.16, 0.641, 4.561], [-7.96, 2.596, 4.577], [-7.963, 0.64, 4.619], [-4.782, 2.61, 4.626], [-4.783, 0.639, 4.677], [-11.159, 5.155, 6.352], [-11.159, 3.212, 6.362], [-7.93, 5.192, 6.458], [-1.635, 5.192, 6.458], [-7.941, 3.24, 6.422], [-1.623, 3.239, 6.423], [-4.782, 3.262, 6.495], [-4.782, 5.225, 6.559], [-9.552, 2.558, 7.217], [-0.011, 2.557, 7.217], [-9.577, 0.612, 7.278], [-12.743, 0.612, 7.278], [-6.382, 2.638, 7.406], [-3.182, 2.638, 7.406], [-6.402, 0.682, 7.507], [-3.162, 0.682, 7.508], [-9.627, 3.204, 9.033], [-12.686, 3.204, 9.033], [-9.773, 5.145, 9.102], [-12.544, 5.144, 9.101], [-6.434, 3.342, 9.233], [-3.127, 3.341, 9.233], [-6.478, 0.24, 9.444], [-3.076, 0.24, 9.445], [-11.157, 2.206, 10.001], [-8.104, 3.098, 10.428], [-1.456, 3.097, 10.428], [-4.78, 3.198, 10.509], [-0.773, 0.694, 11.24], [-8.791, 0.692, 11.241], [-4.783, 0.724, 11.304], [-11.158, 4.926, 12.236], [-11.159, 2.352, 12.54], [-6.825, 4.953, 12.626], [-2.74, 4.953, 12.624], [-2.754, 2.378, 12.691], [-6.81, 2.379, 12.688], [-0.481, 4.073, 13.67], [-9.083, 4.072, 13.672], [-4.783, 4.071, 13.915], [-0.533, 1.547, 14.124], [-4.783, 1.559, 14.309], [-9.031, 1.546, 14.124], [-2.63, 0.319, 15.251], [-6.935, 0.316, 15.256], [-11.158, 0.285, 15.047], [-2.657, 2.918, 15.525], [-6.913, 2.914, 15.522], [-11.16, 2.884, 15.424], [-0.5, 4.164, 16.442], [-4.787, 4.171, 16.587], [-9.067, 4.164, 16.443], [-0.527, 1.482, 16.914], [-4.786, 1.491, 17.02], [-9.039, 1.481, 16.914], [-2.629, 2.401, 18.196], [-6.942, 2.404, 18.198], [-11.158, 2.398, 18.14], [-2.633, 4.995, 18.16], [-6.94, 4.998, 18.169], [-11.161, 4.998, 18.12], [-0.507, 3.332, 19.398], [-4.786, 3.328, 19.411], [-9.063, 3.333, 19.406], [-0.511, 0.657, 19.826], [-4.784, 0.658, 19.842], [-9.053, 0.657, 19.841], [-2.649, 1.926, 20.919], [-6.924, 1.927, 20.92], [-11.16, 1.94, 20.919], [-2.651, 4.521, 21.051], [-6.921, 4.526, 21.074], [-11.158, 4.536, 21.058], [-0.513, 3.256, 22.145], [-4.792, 3.25, 22.139], [-9.047, 3.253, 22.157], [-0.51, 0.736, 22.565], [-4.801, 0.732, 22.568], [-9.042, 0.733, 22.593], [-2.637, 5.004, 23.754], [-6.936, 4.986, 23.805], [-11.16, 5.02, 23.815], [-2.638, 2.405, 23.809], [-6.941, 2.382, 23.822], [-11.153, 2.419, 23.822], [-0.548, 4.076, 25.059], [-4.755, 4.085, 24.955], [-9.068, 4.1, 25.105], [-0.57, 1.552, 25.508], [-4.734, 1.57, 25.44], [-9.05, 1.569, 25.675], [-2.648, 0.262, 26.438], [-6.878, 0.356, 26.472], [-11.231, 0.241, 26.512], [-2.485, 2.864, 26.948], [-6.937, 3.023, 26.514], [-11.21, 2.84, 26.592], [-0.3, 4.106, 27.987], [-4.734, 4.02, 27.687], [-9.392, 4.211, 27.995]]}, "structure_relaxed_in_r2scan": {"lattice_angstrom": [[0.0, 5.194, 0.0], [-12.754, 0.0, 0.0], [1.024, -0.145, 44.27]], "species": ["Rh", "Rh", "Rh", "Hf", "Rh", "Rh", "Hf", "Rh", "Rh", "Rh", "Hf", "Hf", "Hf", "Hf", "Ga", "Ga", "Ga", "N", "N", "N", "Ga", "N", "N", "N", "N", "Ga", "Ga", "Ga", "N", "Ga", "Ga", "N", "Ga", "Ga", "N", "N", "Ga", "N", "N", "Ga", "N", "N", "Ga", "N", "Ga", "Ga", "N", "N", "N", "N", "Ga", "Ga", "Ga", "Ga", "Ga", "N", "Ga", "N", "Ga", "N", "Ga", "N", "Ga", "N", "Ga", "N", "Ga", "N", "Ga", "N", "Ga", "N", "Ga", "N", "Ga", "N", "Ga", "N", "Ga", "N", "Ga", "N", "Ga", "N", "Ga", "N", "Ga", "N", "Ga", "N", "Ga", "N", "Ga", "N", "Ga", "N", "Ga", "N", "Ga", "N", "Ga", "N", "Ga", "N", "Ga", "N", "Ga", "N", "Ga", "N", "Ga", "N", "Ga", "N", "Ga", "N", "Ga", "N", "Ga", "N", "Ga", "Ga", "N", "N", "N", "Ga", "Ga", "Ga", "N", "N", "Ga", "Ga", "N", "N", "N", "N", "Ga", "Ga", "N", "N", "Ga", "Ga", "Hf", "Hf", "Hf", "Hf", "Rh", "Rh", "Rh", "Hf", "Rh", "Hf", "Hf", "Rh", "Rh", "Rh", "Rh", "Rh", "Hf", "Hf", "Hf", "Rh", "Rh", "Rh", "Rh", "Rh", "Rh", "Hf", "Hf", "Hf", "Rh", "Rh", "Rh", "Hf", "Hf", "Hf", "Rh", "Rh", "Rh", "Rh", "Rh", "Rh", "Hf", "Hf", "Hf", "Rh", "Rh", "Rh", "Rh", "Rh", "Rh", "Hf", "Hf", "Hf", "Rh", "Rh", "Rh", "Hf", "Hf", "Hf", "Rh", "Rh", "Rh", "Rh", "Rh", "Rh", "Hf", "Hf", "Hf", "Rh", "Rh", "Rh", "Rh", "Rh", "Rh", "Hf", "Hf", "Hf"], "cartesian_positions_angstrom": [[-5.738, 1.524, -16.151], [-1.298, 1.55, -15.966], [-11.129, 1.544, -15.611], [-8.37, 1.942, -15.6], [-3.643, 5.089, -15.149], [-7.963, 4.654, -15.18], [-3.525, 2.484, -14.717], [-0.012, 3.062, -13.997], [-6.045, 3.185, -13.859], [-9.86, 3.186, -13.798], [-0.032, 0.339, -13.372], [-6.316, 0.55, -13.237], [-9.592, 0.455, -13.08], [-3.234, 4.914, -12.707], [-7.948, 2.84, -12.149], [-1.65, 2.595, -12.103], [-11.327, 2.692, -11.962], [-1.545, 0.608, -11.941], [-11.289, 0.652, -11.914], [-7.916, 0.748, -11.915], [-4.681, 2.604, -11.908], [-4.783, 0.643, -11.783], [-7.962, 3.278, -10.188], [-1.594, 3.209, -10.164], [-11.196, 3.245, -10.112], [-11.183, 5.194, -10.106], [-7.962, 5.227, -10.122], [-1.563, 5.167, -10.083], [-4.764, 3.23, -10.06], [-4.8, 5.177, -9.983], [-9.557, 2.61, -9.26], [-9.574, 0.653, -9.216], [-6.404, 2.604, -9.216], [-0.018, 2.584, -9.195], [-0.004, 0.635, -9.167], [-3.16, 0.623, -9.159], [-3.161, 2.577, -9.18], [-6.398, 0.654, -9.149], [-9.564, 3.24, -7.397], [-9.567, 5.199, -7.374], [-6.385, 3.24, -7.364], [-0.007, 3.232, -7.356], [-12.753, 5.186, -7.335], [-3.179, 3.229, -7.344], [-3.176, 5.183, -7.324], [-6.392, 5.194, -7.325], [-11.155, 0.64, -6.44], [-4.783, 0.637, -6.432], [-7.987, 0.644, -6.431], [-1.587, 0.636, -6.418], [-11.151, 2.596, -6.454], [-7.982, 2.6, -6.448], [-4.789, 2.594, -6.443], [-1.59, 2.59, -6.423], [-4.783, -0.001, -4.593], [-4.783, 3.237, -4.603], [-1.593, -0.002, -4.586], [-1.594, 3.239, -4.592], [-11.157, 0.001, -4.6], [-11.158, 3.237, -4.61], [-7.975, 0.001, -4.596], [-7.973, 3.239, -4.605], [-6.377, 2.599, -3.682], [-6.377, 0.642, -3.682], [-3.188, 2.599, -3.682], [-3.188, 0.642, -3.682], [0.0, 2.599, -3.682], [0.0, 0.642, -3.682], [-9.565, 2.599, -3.682], [-9.565, 0.642, -3.682], [-3.188, 0.002, -1.841], [-3.188, 3.239, -1.841], [0.0, 0.002, -1.841], [0.0, 3.239, -1.841], [-9.565, 0.002, -1.841], [-9.565, 3.239, -1.841], [-6.377, 0.002, -1.841], [-6.377, 3.239, -1.841], [-4.783, 2.599, -0.92], [-4.783, 0.642, -0.92], [-1.594, 2.599, -0.92], [-1.594, 0.642, -0.92], [-11.16, 2.599, -0.92], [-11.16, 0.642, -0.92], [-7.971, 2.599, -0.92], [-7.971, 0.642, -0.92], [-1.594, 0.002, 0.92], [-1.594, 3.239, 0.92], [-11.16, 0.002, 0.92], [-11.16, 3.239, 0.92], [-7.971, 0.002, 0.92], [-7.971, 3.239, 0.92], [-4.783, 0.002, 0.92], [-4.783, 3.239, 0.92], [-3.188, 2.599, 1.841], [-3.188, 0.642, 1.841], [0.0, 2.599, 1.841], [0.0, 0.642, 1.841], [-9.565, 2.599, 1.841], [-9.565, 0.642, 1.841], [-6.377, 2.599, 1.841], [-6.377, 0.642, 1.841], [0.0, 0.002, 3.682], [0.0, 3.239, 3.682], [-9.565, 0.002, 3.682], [-9.565, 3.239, 3.682], [-6.377, 0.002, 3.682], [-6.377, 3.239, 3.682], [-3.188, 0.002, 3.682], [-3.188, 3.239, 3.682], [-1.606, 2.597, 4.588], [-1.602, 0.642, 4.61], [-11.16, 2.586, 4.545], [-11.16, 0.644, 4.556], [-7.96, 2.597, 4.588], [-7.963, 0.642, 4.61], [-4.783, 2.61, 4.635], [-4.783, 0.643, 4.667], [-11.16, 5.166, 6.359], [-11.16, 3.223, 6.359], [-7.929, 5.198, 6.459], [-1.636, 5.199, 6.459], [-7.945, 3.247, 6.422], [-1.62, 3.247, 6.422], [-4.783, 3.27, 6.489], [-4.783, 5.232, 6.564], [-9.559, 2.568, 7.233], [-0.006, 2.568, 7.234], [-9.575, 0.622, 7.271], [-12.744, 0.622, 7.272], [-6.382, 2.641, 7.412], [-3.183, 2.641, 7.412], [-6.402, 0.685, 7.494], [-3.164, 0.686, 7.494], [-9.642, 3.215, 9.04], [-12.677, 3.216, 9.04], [-9.734, 5.161, 9.103], [-12.584, 5.161, 9.103], [-6.439, 3.328, 9.232], [-3.126, 3.328, 9.232], [-6.484, 0.245, 9.457], [-3.082, 0.246, 9.458], [-11.16, 2.2, 10.041], [-8.104, 3.078, 10.431], [-1.46, 3.079, 10.432], [-4.782, 3.198, 10.527], [-0.706, 0.7, 11.245], [-8.862, 0.7, 11.245], [-4.783, 0.746, 11.277], [-11.161, 4.926, 12.314], [-11.161, 2.351, 12.578], [-6.84, 4.98, 12.583], [-2.728, 4.98, 12.584], [-2.738, 2.394, 12.709], [-6.83, 2.394, 12.709], [-0.503, 4.045, 13.693], [-9.065, 4.044, 13.692], [-4.784, 4.045, 13.852], [-0.54, 1.524, 14.159], [-4.783, 1.531, 14.279], [-9.028, 1.524, 14.158], [-2.641, 0.303, 15.217], [-6.926, 0.303, 15.218], [-11.16, 0.287, 15.057], [-2.659, 2.909, 15.547], [-6.907, 2.909, 15.541], [-11.16, 2.888, 15.482], [-0.512, 4.143, 16.463], [-4.784, 4.154, 16.562], [-9.055, 4.144, 16.463], [-0.525, 1.454, 16.924], [-4.782, 1.465, 16.996], [-9.042, 1.456, 16.921], [-2.634, 2.396, 18.193], [-6.933, 2.397, 18.184], [-11.16, 2.384, 18.151], [-2.636, 4.994, 18.153], [-6.93, 4.994, 18.158], [-11.161, 4.986, 18.109], [-0.509, 3.335, 19.384], [-4.783, 3.336, 19.392], [-9.057, 3.334, 19.385], [-0.519, 0.66, 19.826], [-4.781, 0.663, 19.831], [-9.048, 0.66, 19.83], [-2.642, 1.927, 20.907], [-6.919, 1.928, 20.878], [-11.16, 1.936, 20.904], [-2.649, 4.523, 21.044], [-6.917, 4.527, 21.075], [-11.157, 4.538, 21.042], [-0.512, 3.26, 22.127], [-4.786, 3.264, 22.112], [-9.053, 3.26, 22.124], [-0.505, 0.738, 22.556], [-4.798, 0.747, 22.552], [-9.041, 0.738, 22.572], [-2.636, 5.007, 23.728], [-6.935, 4.994, 23.784], [-11.155, 5.01, 23.786], [-2.639, 2.398, 23.801], [-6.93, 2.397, 23.758], [-11.15, 2.413, 23.818], [-0.547, 4.054, 25.024], [-4.751, 4.06, 24.93], [-9.062, 4.058, 25.048], [-0.54, 1.53, 25.482], [-4.766, 1.551, 25.404], [-9.044, 1.533, 25.615], [-2.663, 0.275, 26.376], [-6.906, 0.284, 26.472], [-11.21, 0.213, 26.481], [-2.518, 2.863, 26.879], [-6.92, 2.949, 26.473], [-11.2, 2.81, 26.627], [-0.353, 4.071, 27.874], [-4.76, 4.019, 27.666], [-9.319, 4.185, 27.906]]}}], "notes_on_the_results": {"notes": ["the search could add or remove atoms at the chemical potentials given, as if from a reservoir, and the interface energy includes what that gained; had the two crystals been their only source, with pure elements left over, the same cells would give 1.29 J/m², or less if those elements reacted in turn"]}, "run_times": ["structure search with the learned potential PET-MAD (218 atoms): 1,251 s on 16 vCPUs (AMD EPYC).", "r²SCAN relaxation in our DFT code (218 atoms): 1,012 s on 16 vCPUs (AMD EPYC).", "r²SCAN single point in our DFT code (218 atoms): 2,053 s on 60 vCPUs (Intel Xeon)."]}